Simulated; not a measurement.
{"formula": "CeEuO2Br2", "space_group": "P4mm", "property": "electric field gradients and quadrupole couplings", "method": {"name": "r²SCAN+rVV10", "program": "dft", "known_error": "In our tests on 74 crystals, none a known magnet or with a U, 83 quadrupole couplings lay typically 10% from the measured ones, but small ones can be far off, and in four salts with nearly degenerate d orbitals Fe's Mössbauer splittings were mostly 1.6 to 3 times too large."}, "notes": ["The gradients are for atoms at rest. Vzz is the tensor's principal value of largest size. A coupling is the size of eQVzz/h, for the isotope's tabulated quadrupole moment Q (Stone, IAEA, INDC(NDS)-0833, 2021). A site's number counts its element's sites in the structure's order.", "Spin–orbit coupling is left out, which can move the gradients at and beside Ce and Eu. In our tests it moved some heavy elements' by next to nothing, and Bi's in Bi₂Se₃ by over half.", "The remaining notes are on the crystal's structure and ground state.", "r²SCAN leaves the 4f electron of trivalent Ce at the Fermi level, which can make an insulator a metal. A partly filled 4f shell has several states in r²SCAN, and a calculation can end in one that is up to 0.1 eV per atom above the lowest. r²SCAN can make the volume of a compound of divalent Eu 5% too small. It also binds trivalent Eu too weakly, by about 0.6 eV for each Eu atom beyond its usual error, in our test against measurement.", "r²SCAN+rVV10 can give a metal moments that are too large, or that the real one lacks, and can choose the wrong order."], "caution": "Some of these results are doubtful; see the notes after them.", "values": {"sites": {"Ce": {"Vzz_1e21_V_per_m2": null}, "Eu": {"Vzz_1e21_V_per_m2": null}, "O": {"Vzz_1e21_V_per_m2": null}, "Br1": {"Vzz_1e21_V_per_m2": -2.9, "asymmetry": 0.13, "Vzz_axis": "along c", "isotope": "79Br", "quadrupole_coupling_size_MHz": 21.7, "highest_NQR_line_MHz": 10.9}, "Br2": {"Vzz_1e21_V_per_m2": -4.88, "asymmetry": 0.02, "Vzz_axis": "along c", "isotope": "79Br", "quadrupole_coupling_size_MHz": 36.4, "highest_NQR_line_MHz": 18.2}}}, "structure": {"cell": {"a": 3.999, "c": 7.637}, "sites": [["Ce", "1a", 0, 0, 0], ["Eu", "1b", 0.5, 0.5, 0.3096], ["O", "2c", 0.5, 0, 0.1377], ["Br", "1a", 0, 0, 0.494], ["Br", "1b", 0.5, 0.5, 0.7885]], "relaxed_in": "r²SCAN+rVV10", "starting_structure": "a calculated one, made by putting other elements into a structure from the Materials Project or the Crystallography Open Database and relaxing it with the learned potential PET-OMat"}, "ground_state": {"method": "r²SCAN+rVV10", "program": "dft", "energy_above_hull_meV_per_atom": 0, "magnetic_order": "antiferromagnetic"}, "notes_on_the_results": {"notes": ["In 10²¹ V/m², Vzz comes out as +15.2 (asymmetry 0.01) at Ce. That isn't given as a value, since the f shell may be partly filled, and this calculation can't be relied on for which of its orbitals are filled.", "In 10²¹ V/m², Vzz comes out as +8.07 (asymmetry 0.14) at Eu. That isn't given as a value, since the f shell isn't half full, and this calculation can't be relied on for which of its orbitals are filled.", "In 10²¹ V/m², Vzz comes out as −0.42 (asymmetry 0.53) at O. That isn't given as a value, since it changes much with the k-points.", "At Br2, a coarser mesh of k-points changes the gradient by 6%.", "The gradients are those of the magnetic state, whose order, uneven filling of the orbitals or slight distortion can give a site a gradient or an asymmetry that the structure's symmetry forbids. Where it makes a site's atoms differ, the largest is given. Vzz runs from −0.42 to −0.38 at O. An NQR line leaves out the hyperfine field of that order, which would split it.", "The remaining notes are on the crystal's structure and ground state.", "The crystal's strongest bonds, judged by their lengths, formed layers before its relaxation, and now form a three-dimensional network.", "Its Eu has a moment of about 6 μB, which marks it as trivalent, or nearly so. The real trivalent ion has no moment in its ground state, since its orbital moment, which is left out here, cancels its spin. r²SCAN+rVV10 also puts its one empty majority-spin 4f level at or just above the Fermi level, which closes any real gap or makes it far too narrow.", "r²SCAN puts europium's filled 4f states too high, which often closes a gap. In that functional the crystal's electrons nearly fill whole bands, so the real one may well be a semiconductor."]}, "run_times": {"this_property": ["r²SCAN+rVV10 single point with electric field gradients, with its SCF unconverged (12 atoms, 792 k-points, spin-polarised): 13 min on 16 vCPUs (Intel Xeon).", "r²SCAN+rVV10 single point with electric field gradients, 3 runs (12 atoms, spin-polarised): from 5.9 min (792 k-points) to 25 min (360 k-points) on 16 vCPUs, summing to 47 min.", "r²SCAN+rVV10 single point (12 atoms, 400 k-points, spin-polarised): 31 min on 16 vCPUs (Intel Xeon).", "Together these used 24 vCPU-hours."]}}